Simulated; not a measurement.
{"formula": "Cs3Pu3SbSe8", "space_group": "R-3m", "property": "electric field gradients and quadrupole couplings", "method": {"name": "r²SCAN+rVV10", "program": "dft", "known_error": "In our tests on 74 crystals, none a known magnet or with a U, 83 quadrupole couplings lay typically 10% from the measured ones, but small ones can be far off, and in four salts with nearly degenerate d orbitals Fe's Mössbauer splittings were mostly 1.6 to 3 times too large."}, "notes": ["The gradients are for atoms at rest. Vzz is the tensor's principal value of largest size. A coupling is the size of eQVzz/h, for the isotope's tabulated quadrupole moment Q (Stone, IAEA, INDC(NDS)-0833, 2021). A site's number counts its element's sites in the structure's order.", "Spin–orbit coupling is left out, which can move the gradients at and beside Pu and Sb. In our tests it moved some heavy elements' by next to nothing, and Bi's in Bi₂Se₃ by over half.", "The gradients are those of the magnetic state, whose order, uneven filling of the orbitals or slight distortion can give a site a gradient or an asymmetry that the structure's symmetry forbids. Where it makes a site's atoms differ, the largest is given. An NQR line leaves out the hyperfine field of that order, which would split it.", "The remaining notes are on the crystal's structure and ground state.", "A partly filled 5f shell has several states in r²SCAN, and a calculation can end in one that is up to 0.1 eV per atom above the lowest, with another gap and another ranking of the magnetic orders.", "r²SCAN+rVV10 can give a metal moments that are too large, or that the real one lacks, and can choose the wrong order."], "caution": "Some of these results are doubtful; see the notes after them.", "values": {"sites": {"Cs": {"Vzz_1e21_V_per_m2": -12.3, "asymmetry": 0.47, "isotope": "133Cs", "quadrupole_coupling_size_MHz": 1.02, "highest_NQR_line_MHz": 0.213}, "Pu": {"Vzz_1e21_V_per_m2": null}, "Sb": {"Vzz_1e21_V_per_m2": -3.88, "asymmetry": 0.0, "Vzz_axis": "along c", "isotope": "121Sb", "quadrupole_coupling_size_MHz": 51.0, "highest_NQR_line_MHz": 15.3}, "Se1": {"Vzz_1e21_V_per_m2": -0.89, "asymmetry": 0.0}, "Se2": {"Vzz_1e21_V_per_m2": 13.7, "asymmetry": 0.01}}}, "structure": {"cell": {"a": 8.489, "c": 25.097}, "sites": [["Cs", "9d", 0.5, 0, 0.5], ["Pu", "9e", 0.5, 0, 0], ["Sb", "3a", 0, 0, 0], ["Se", "6c", 0, 0, 0.2709], ["Se", "18h", 0.167, 0.833, 0.6059]], "relaxed_in": "r²SCAN+rVV10", "starting_structure": "a calculated one from the Alexandria database"}, "ground_state": {"method": "r²SCAN+rVV10", "program": "dft", "energy_above_hull_meV_per_atom": 16, "magnetic_order": "ferromagnetic", "kind_of_order_is_decided_in_this_method": false}, "notes_on_the_results": {"notes": ["In 10²¹ V/m², Vzz comes out as +15.3 (asymmetry 0.63) at Pu. That isn't given as a value, since the f shell may be partly filled, and this calculation can't be relied on for which of its orbitals are filled.", "By Löwdin's projections, Sb's p orbital along the axis of Vzz holds 0.80 electrons, and the two across it 0.75 each on average. These counts move charge from anions to cations, so they compare only between sites with like neighbours, and to about 0.03 electron. In our tests an imbalance of under 0.2 electron followed the gradient poorly.", "At Cs, Se1 and Se2, a coarser mesh of k-points may change the gradient by up to a quarter, or by 0.04 × 10²¹ V/m² where it is small.", "The remaining notes are on the crystal's structure and ground state.", "The ground state's moments on plutonium are the spins alone, without the orbital moments that spin–orbit coupling brings. The real moments on plutonium, and their order, may be quite different, or they may vanish.", "The magnetic order is undecided, since the lowest states are too close to rank with confidence.", "The ground state's Fermi level lies less than 0.1 eV below a gap of about 0.4 eV, with 1 hole between them for every 15 atoms. r²SCAN puts the filled 5f levels of plutonium too high and the empty ones too low, which can close a gap, and then makes its magnetic order unreliable."]}, "run_times": {"this_property": ["r²SCAN+rVV10 single point with electric field gradients, 2 runs (15 atoms, spin-polarised): 1.8 min (200 k-points) and 3.0 min (432 k-points) on 16 vCPUs (Intel Xeon).", "r²SCAN+rVV10 single point (15 atoms, 200 k-points, spin-polarised): 2.2 min on 16 vCPUs (Intel Xeon).", "Together these used 1.9 vCPU-hours."]}}